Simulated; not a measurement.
{"formula": "InGeSe", "space_group": "R-3m", "property": "point defect", "of": {"defect": "Se vacancy"}, "method": {"name": "r²SCAN+rVV10 supercell at one k-point, searched from several starting structures in PBEsol, corrected for its size, and set against HSE06's band edges", "program": "VASP 6.6.1, with our DFT code for the band edges and the permittivity, and pydefect 0.10.1 for the correction", "known_error": "Seven anion vacancies' levels were 0.6 eV from measured ones on average; formation energies were 0.5 eV off for Schottky and Frenkel pairs, nearly all in halides, and a like calculation of neutral oxygen vacancies was 0.8 eV off."}, "caution": "Some of these results are doubtful; see the notes after them.", "values": {"host_band_gap_eV": 0.75, "stable_charges": [0, -1], "transition_levels": [{"charges": "0/-1", "above_valence_band_eV": 0.73, "below_conduction_band_eV": 0.02}], "formation_energy_with_fermi_level_at_valence_band_top_eV": {"+2": 1.95, "+1": 1.67, "0": 1.29, "-1": 2.02, "-2": 3.03}, "formation_energy_with_fermi_level_in_mid_gap_eV": 1.29, "growth_for_these_energies": {"favours_the_defect": "most", "chemical_potentials_from_elements_at_0_K_eV": {"Se": -1.31}, "in_equilibrium_with": ["the phases into which the crystal would decompose, in its place", "elemental In", "solid InSe from the Materials Project"]}, "opposite_growth": {"chemical_potentials_from_elements_at_0_K_eV": {"Se": -0.73}, "in_equilibrium_with": ["the phases into which the crystal would decompose, in its place", "solid InSe from the Materials Project", "solid In₂Se₃ from the Materials Project"], "adds_to_formation_energy_eV": 0.58}, "unpaired_electrons": {"0": 0, "-1": 1}}, "structure": {"cell": {"a": 4.016, "c": 35.146}, "sites": [["In", "6c", 0, 0, 0.2529], ["Ge", "6c", 0, 0, 0.1784], ["Se", "6c", 0, 0, 0.3779]], "relaxed_in": "r²SCAN+rVV10", "starting_structure": "a calculated one from the Alexandria database"}, "ground_state": {"method": "r²SCAN+rVV10", "program": "our DFT code", "energy_above_hull_meV_per_atom": 6, "magnetic_order": "none"}, "notes_on_the_results": {"notes": ["Charges from +2 to −2 were calculated, in a supercell of 48 atoms whose images lie 10.6 Å apart. There, at one mean-value k-point, away from Γ, VASP relaxed 15 defect structures with PBEsol, and then, with r²SCAN+rVV10, the best at each charge that the defect held. A relaxation stops, often at its first step in the second functional, once it is predicted to gain under 4 meV more in the first or 8 meV in the second, and that gain is counted. One that runs out of steps may have up to 50 meV left. The size correction (after Kumagai and Oba) uses a static permittivity of 8.6 to 12.0 by axis, from our DFT code's perturbation theory with r²SCAN. That functional gives this crystal a direct gap of only 0.43 eV, so the permittivity is a rough one, from a coarse k-mesh that avoids the points of high symmetry.", "Aligned by the mean electrostatic potential, HSE06's valence-band top lies 0.15 eV below r²SCAN+rVV10's, and its conduction-band bottom 0.19 eV above r²SCAN+rVV10's, whose gap is 0.41 eV with the supercell's settings. Unless it is said below, a deep level stays put while those edges move, so its depth changes by that edge's shift.", "No positive state was found to be stable in the gap (though the crossing (+1/0) lies only 0.38 eV inside the valence band).", "At a charge of 0, its 3 nearest In (at first 2.64 Å away) move about 0.3 Å inwards. At a charge of −1, with one unpaired electron and 37% of the atoms' spin on two In, its 3 nearest In (at first 2.64 Å away) move by 0.3 to 0.6 Å inwards.", "At a charge of +2 it or the atoms near it can rearrange, but the best such structure that was found misses being stable by 0.66 eV where it comes nearest: its 3 nearest In (at first 2.64 Å away) move about 0.3 Å outwards.", "These energies put the crystal 6 meV per atom above its competing phases of other formulas, which is within the functional's error, so it is taken as level with them, which narrows the chemical potentials' range or fixes them.", "At a charge of +1 and −2, where it isn't stable, the last carriers may be the band's own, which only so small a cell holds near the defect. The level (0/−1) lies inside r²SCAN's own conduction band, and would leave the gap if it moved with that edge to HSE06's. The level (0/−1) lies so near the conduction-band bottom that the charge −1 may not be stable.", "The remaining notes are on the crystal's structure and ground state.", "In r²SCAN+rVV10, a gap as narrow as this crystal's is often half the real one, or less."]}, "run_times": {"this_property": ["Our DFT code, r²SCAN single point, 2 runs (6 atoms): 4 s (100 k-points) and 13 s (338 k-points) on 4 vCPUs.", "Our DFT code, r²SCAN single point with band energies, 3 runs (6 atoms): from 6 s (98 k-points, bands at 4 k-points) to 8 s (169 k-points, bands at 88 k-points) on 4 vCPUs, summing to 21 s.", "Our DFT code, HSE06 single point (6 atoms, 98 k-points): 21 s on 16 vCPUs (AMD EPYC).", "Our DFT code, r²SCAN DFPT permittivity and Born charges with their ground state (6 atoms, 64 k-points): 5.1 min on 4 vCPUs (AMD EPYC).", "Our DFT code, r²SCAN DFPT Γ-point phonons with their ground state (6 atoms, 64 k-points): 9.5 min on 4 vCPUs (AMD EPYC).", "pydefect, finite-size charge corrections, 16 runs: 2 to 4 s each on 4 vCPUs, summing to 38 s.", "Its runs, timed or not, include those on the perfect crystal, and any on an element, but not those behind its hull of competing phases."]}}